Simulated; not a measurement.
{"formula": "Ba2MgAu4Si3", "space_group": "P-4m2", "property": "orbital make-up of the electronic states", "method": {"name": "r²SCAN, with Löwdin's projections of the states", "program": "our DFT code", "known_error": "In our tests on 61 crystals, our DFT code and VASP agreed within 0.05 eV on a centre and 1 point on a share nine times in ten, but another choice of orbitals often changes a share by 10 to 60% of itself, and typically moves a centre by 0.1 eV, or by 0.3 for an early metal's d and 0.7 for a metal's p."}, "notes": ["Our DFT code projects the states on free atoms' orbitals, made orthogonal by Löwdin's method, and our own script averages over energy, so counts and shares are approximate.", "A shell's centre is the mean energy of the middle 80% of its filled states, over all its element's atoms, and its marks are the means around their 10% and 90% points. Its count includes its share of the bonds, so a formally empty shell has one too.", "Energies are from the Fermi level, and states are counted down to −12 eV, or −17 for Ba 5p and Si 3p. A shell may have gaps between its marks, so its centre is a mean and needn't be a level. Weight in a distant band can pull a mark far out, and the centre too.", "Densities of states are of both spins, and are converged to about 5%, except beside narrow peaks and in dips. Those at the Fermi level are averaged over about 0.1 eV, so beside a steep edge they take in its tail.", "The rest of the states lies in shells that aren't named, such as most elements' outer s, or in no orbital, as between the atoms. Most metals' empty p shells aren't projected on, so their neighbours' counts and shares take in part of that weight.", "The empty d shell of Ba is projected on for the shares, and not for the counts.", "The d shell of Ba is wide enough to take in part of the neighbours' states, so its weight at the Fermi level can be too high.", "These states are calculated without spin–orbit coupling, which would split Au 5d and Ba 5p."], "values": {"filled_shells": {"Ba 5p": {"electrons_per_atom": 6.0, "centre_eV": -13.37, "lower_mark_eV": -13.6, "upper_mark_eV": -12.1}, "Au 5d": {"electrons_per_atom": 9.6, "centre_eV": -5.18, "lower_mark_eV": -6.1, "upper_mark_eV": -3.8}, "Si 3p": {"electrons_per_atom": 3.4, "centre_eV": -2.99, "lower_mark_eV": -6.4, "upper_mark_eV": -0.5}}, "states_at_the_fermi_level_per_eV_per_atom": 0.35, "mean_states_per_eV_per_atom_in_ranges_from_the_fermi_level": {"−1.5 to 0 eV": 0.45, "−0.3 to 0 eV": 0.41, "0 to 0.3 eV": 0.39, "0 to 1.5 eV": 0.34}, "shares_at_the_fermi_level_percent": {"Si 3p": 40, "Ba 5d": 26, "Au 5d": 12, "the rest": 22}, "states_at_the_fermi_level_per_eV_per_atom_of_its_element": {"Ba 5d": 0.45, "Au 5d": 0.1, "Si 3p": 0.47}}, "structure": {"cell": {"a": 4.555, "c": 10.559}, "sites": [["Ba", "2g", 0, 0.5, 0.2561], ["Mg", "1a", 0, 0, 0], ["Au", "1c", 0.5, 0.5, 0.5], ["Au", "1d", 0, 0, 0.5], ["Au", "2g", 0, 0.5, 0.8681], ["Si", "1b", 0.5, 0.5, 0], ["Si", "2g", 0, 0.5, 0.6232]], "relaxed_in": "r²SCAN", "starting_structure": "a calculated one from the Alexandria database"}, "ground_state": {"method": "r²SCAN", "program": "our DFT code", "energy_above_hull_meV_per_atom": 67, "magnetic_order": "none"}, "notes_on_the_results": {"notes": ["Within 1.5 eV of the Fermi level the density of states, per eV and atom and averaged over about 0.1 eV, is highest (0.64) at −0.80 eV. It stays above half of that from −2.12 to +0.97 eV, which reaches beyond those 1.5 eV. Within 1.5 eV of the Fermi level it is lowest (0.19) at the upper end of that range."]}, "run_times": {"this_property": ["Our DFT code, r²SCAN single point with density of states, 2 runs (10 atoms, 256 k-points, 1,575-point k-mesh for the density of states): 33 s each on 16 vCPUs (AMD EPYC).", "Of these, the runs added for the analysis of the shells (methods run: r²SCAN) used 8.8 vCPU-minutes.", "Of these, the runs added for the analysis of the Fermi level (methods run: r²SCAN) used 8.8 vCPU-minutes.", "A calculation may also rest on runs that weren't added for it."]}}